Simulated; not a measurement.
{"formula": "KMnBr3", "space_group": "Pnma", "property": "band gap and magnetic moments under pressure", "method": {"name": "r²SCAN+U+rVV10 (U = 1.7 eV on Mn), from cells of slightly less and more volume with the shape and atoms relaxed, at 0 K", "program": "dft", "known_error": "In our tests of r²SCAN on nine mostly stiff crystals without moments, the gap's dE/d ln V was on average 1.0 eV from the measured one and its dE/dP 7 meV per GPa, though a soft crystal's error per GPa can be many times that, and those tests say nothing of a magnet's slopes."}, "notes": ["The remaining notes are on the crystal's structure and ground state.", "In our tests on five chlorides and bromides, the gap in r²SCAN with a U was up to 1.5 eV too narrow.", "r²SCAN+U+rVV10 can choose the wrong magnetic order, or give one to a crystal that really has none."], "caution": "The crystal's structure or ground state is in some doubt; see the notes after the results.", "structure": {"cell": {"a": 9.228, "b": 4.044, "c": 15.025}, "sites": [["K", "4c", 0.0662, 0.25, 0.1754], ["Mn", "4c", 0.3347, 0.25, 0.9445], ["Br", "4c", 0.2145, 0.25, 0.7892], ["Br", "4c", 0.3315, 0.25, 0.5078], ["Br", "4c", 0.4774, 0.25, 0.1033]], "relaxed_in": "r²SCAN+U+rVV10 (U = 1.7 eV on Mn)", "starting_structure": "a calculated one from the Materials Project"}, "values": {"gap_slope_with_pressure_meV_per_GPa": -90.8, "gap_slope_with_log_volume_eV": 2.23, "least_direct_gap_slope_with_log_volume_eV": 1.9, "log_moment_slope_with_log_volume": 0.01, "hydrostatic_bulk_modulus_GPa": 24.5}, "ground_state": {"method": "r²SCAN+U+rVV10", "program": "dft", "energy_above_hull_meV_per_atom": 0, "band_gap_eV": 3.66, "magnetic_order": "antiferromagnetic"}, "notes_on_the_results": {"notes": ["With 2% less and more volume (steps of 0.02 in ln V), and the shape and atoms relaxed, in the same magnetic order, the pressure changes by +0.52 and −0.46 GPa, which is a bulk modulus of 24.5 GPa. Each 1% of volume changes a by 0.45%, b by 0.24% and c by 0.31%.", "The r²SCAN+U+rVV10 gap changes by −46 meV when squeezed and by +43 meV when stretched, so dE/d ln V is 2.23 eV and dE/dP is −90.8 meV per GPa.", "The least direct gap changes by −39 meV when squeezed and by +37 meV when stretched, so its dE/d ln V is 1.90 eV and its dE/dP is −77.4 meV per GPa.", "The integral of the spin density's size, which is 1.00 μB per atom, changes by −0.02% when squeezed and by +0.02% when stretched, so d ln m/d ln V is 0.01.", "The remaining notes are on the crystal's structure and ground state.", "Learned potentials relaxed some other structures of this formula and put them higher, and DFT didn't calculate them, so one may still be lower."]}, "run_times": {"this_property": ["r²SCAN+U+rVV10 relaxation in a fixed cell, 8 runs (20 atoms, 72 k-points, spin-polarised): from 27 s (2 steps) to 56 s (4 steps) on 16 vCPUs, summing to 5.2 min.", "r²SCAN+U+rVV10 single point with band energies, 3 runs (20 atoms, 72 k-points, bands at 46 k-points, spin-polarised): 25 to 49 s each on 16 vCPUs (AMD EPYC), summing to 1.8 min.", "Together these used 1.9 vCPU-hours."]}}